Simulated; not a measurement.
{"property": "core-level binding energies and their shifts (XPS)", "surface": "Si(100)-(2×1), with one H on each dimer atom", "species": "HCHO (formaldehyde), after a reaction on the surface. It has become CH3O (with H from the slab, bonded to the surface's Si). Within the slab 1 Si–H bond opened.", "structure_from": "r²SCAN+rVV10 in our DFT code relaxed it, after a search with a learned potential. That search was for the whole adsorbate and met this product on the way, so other products may lie lower, and the barrier to it wasn't calculated. In that functional it lies at -2.09 eV from the clean slab and the free adsorbate.", "series": ["Core levels of the products of the adsorption of aldehydes and ketones on Si(100)-(2×1), with one H on each dimer atom, changing the groups on the carbonyl", "Core levels of the products of the adsorption of HCHO on the metals, nitrides and oxides that meet in selective deposition, changing the surface", "Core levels of the products of the adsorption of HCHO on Si(100), changing how the surface is ended"], "slab": "The slab was cut from the bulk crystal, with 7 atomic layers and an H-capped back. The lowest 2 layers and their H are held. Here its cell has 56 Si, 26 H, C and O in all, on 1.18 nm², which makes 0.85 of the added species per nm². This is the flat monohydride, whereas a wafer that was last cleaned in HF is rougher and richer in H.", "definition": "A binding energy is the energy that takes one electron out of that atom's core shell, with the other electrons relaxed and the nuclei held, as in the main line of an X-ray photoelectron spectrum (XPS). It counts from the clean face's vacuum level, with the substrate's own lines held where they are on the clean face, as spectra are aligned in practice. A measured spectrum counts from the sample's Fermi level, and so lies several eV lower, so it's the distances between the lines here, the substrate's included, that compare with one. A shift is this line less the other, so that a positive one is a higher binding energy. Its initial-state part is the change in the depth of the shell's Kohn–Sham level without a hole, and its final-state part is the rest, which is negative where the hole is better screened. Satellites, multiplets and vibrations are left out.", "method": "Plane-wave PAW DFT in VASP 6.6.1, in r²SCAN, HSE06 and PBEsol, all on that one structure, with a cutoff of 450 eV, real-space projectors, Gaussian smearing of 0.05 eV, a shifted 2×2 mesh, and the Coulomb kernel cut off across the vacuum. The PAW files are Si_GW, H, C and O. Each energy is the difference of two self-consistent total energies, with and without the hole (ΔSCF). The hole is spherical and has no spin, and the rest of the core is frozen. The runs have no spin. The electron leaves the slab. Our own classical correction turns the thin slab, with a hole in every cell, into a thick solid with one hole. It treats the hole as a charge in a layered dielectric (after Komsa and Pasquarello, Phys. Rev. Lett. 110, 095505, 2013), whose permittivity is the slab's own answer to a field in r²SCAN. With a hole the bands' fillings are held, with few or no empty bands, so VASP's warnings of too few bands and of their order are expected. The energy is minimised until a step gains under 3 meV, or for at most 16 steps (twice, if those still gain over 30), in PBEsol from the ground state's orbitals, and then in each other functional from the last one's. That aims at the state which grows out of the ground state, though where the hole pulls an empty level down, electrons can drift into it. HSE06 took one point of that mesh, plus r²SCAN's change from there to the whole mesh. Charges are Bader's, from critic2, and count the hole's own. They're only a rough guide to a shift, since a hole makes its atom's basin swell, and the border between two atoms of one element moves easily. So a species' gain of Bader electrons overstates what the hole draws from the slab, most of all where its atom is bonded to the surface. A bond here is a distance within about 0.4 Å of the sum of two covalent radii.", "scale": "The calculation gives only differences, so each functional is made to match one measured line of each element, which no shift depends on: O 1s at 539.9 eV in H2O gas (as given by Ozaki et al., 2016); C 1s at 290.84 eV in CH4 gas (as given by Wang and Chong, 2025); Si 2p3/2 at 107.1 eV in SiH4 gas (our estimate from the 107.3 eV that Ozaki et al., 2016 give for Si 2p, which we take for the doublet's centre).", "known_errors": "Our lab check was on bare and ended faces of Si, Ge, diamond and SiC, small organic molecules on Si and Ge, and bare III–V faces. r²SCAN missed 31 measured shifts between two lines of one element in one sample by 0.12 eV on average, or 25% of their mean size (HSE06 by 0.12 eV and PBEsol by 0.14 eV), and by 0.6 at most, and had the right sign in 24 of the 25 of 0.2 eV or more. It missed 6 distances between lines of unlike elements by 0.17 eV on average, or 0.06% (HSE06 by 0.16 eV and PBEsol by 0.24 eV), and by 0.3 at most. In a change of those from one species or surface to another it missed by 0.23 eV, or 25% of the changes' mean size. That met our own marks. On the molecules by which we chose the PAW files, r²SCAN's shifts differed on average from those of all-electron PySCF, whose whole core relaxes, by 0.03 eV for O (2%; 8 molecules; 0.05 eV in the final-state part alone), 0.05 eV for C (1%; 10 molecules; 0.03 eV in the final-state part alone) and 0.18 eV for Si (7%; 6 molecules; 0.11 eV in the final-state part alone). In tests on a few insulators and semiconductors, a line moved by 0.03 eV on average and 0.16 at most with the holes twice as far apart, at the same coverage (21 holes, in PBEsol); by 0.03 eV on average and 0.10 at most with a thicker slab (9 holes, in PBEsol); by 0.01 eV on average and 0.08 at most with a finer k-mesh (15 holes, in PBEsol); by 0.03 eV on average and 0.13 at most with a cutoff of 600 eV and exact projectors (9 holes, in r²SCAN). No shift of a surface species from a free molecule was checked against measurements, and such a one also has the error of the face's vacuum level. The lines are for this coverage, and include the field of the species in the other cells. In three PBEsol tests outside metals, a quarter of the coverage moved a line by 0.14 to 0.37 eV, or 14 to 27% of the species' change to the vacuum level. A line also depends on its structure: bonds 0.02 Å shorter moved one molecule's Hf 4f by 0.22 eV.", "substrate": {"about": "Its own lines are of a hole on one atom near the clean slab's middle, which is only 4 Å under its outermost atoms, moved by their initial-state shifts to the mean of that element's atoms there.", "binding_energy_eV": {"Si 2p3/2": {"r²SCAN": 103.85, "HSE06": 103.91, "PBEsol": 103.99}}, "standard_deviation_of_those_atoms'_levels_in_r²SCAN_eV": {"Si": 0.17}, "electronic_permittivity_in_the_slab's_middle_in_r²SCAN": 11.2, "change_of_the_vacuum_level_from_the_clean_face's_in_r²SCAN_eV": -0.03}, "lines": [{"line": "O 1s", "atom": "O1", "which_is": "O in CH3O, bonded to C, and to Si of the surface", "atoms_like_it_with_itself": 1, "bond_lengths_ang": {"C": [1.42], "surface Si": [1.65]}, "height_over_the_clean_face's_outermost_heavy_atom_ang": 1.6, "binding_energy_eV": {"r²SCAN": 536.39, "HSE06": 536.33, "PBEsol": 536.45}, "shifts": [{"from": "free HCHO's O bonded to C", "eV": {"r²SCAN": -3.05, "HSE06": -3.1, "PBEsol": -3.16}, "initial-state_part_in_r²SCAN_eV": -0.19, "final-state_part_in_r²SCAN_eV": -2.86}], "in_r²SCAN": {"bader_charge_without_and_with_the_hole_e": [-1.39, -0.8], "species'_gain_of_bader_electrons_with_the_hole": 0.23, "correction_for_the_hole's_images_already_included_eV": 2.59}}, {"line": "C 1s", "atom": "C2", "which_is": "C in CH3O, bonded to 3 H and O", "atoms_like_it_with_itself": 1, "bond_lengths_ang": {"H": [1.09, 1.1, 1.1], "O": [1.42]}, "height_over_the_clean_face's_outermost_heavy_atom_ang": 1.9, "binding_energy_eV": {"r²SCAN": 290.9, "HSE06": 290.9, "PBEsol": 290.79}, "shifts": [{"from": "free HCHO's C bonded to 2 H and O", "eV": {"r²SCAN": -3.74, "HSE06": -3.77, "PBEsol": -3.8}, "initial-state_part_in_r²SCAN_eV": -1.19, "final-state_part_in_r²SCAN_eV": -2.55}], "in_r²SCAN": {"bader_charge_without_and_with_the_hole_e": [0.51, -0.59], "species'_gain_of_bader_electrons_with_the_hole": 0.18, "correction_for_the_hole's_images_already_included_eV": 2.72}}, {"line": "Si 2p3/2", "atom": "Si3", "which_is": "surface Si bonded to 3 Si, and to O of the species", "atoms_like_it_with_itself": 1, "bond_lengths_ang": {"Si": [2.37, 2.37, 2.4], "species O": [1.65]}, "height_over_the_clean_face's_outermost_heavy_atom_ang": 0.0, "binding_energy_eV": {"r²SCAN": 104.68, "HSE06": 104.74, "PBEsol": 104.73}, "shifts": [{"from": "the substrate's own line", "eV": {"r²SCAN": 0.83, "HSE06": 0.83, "PBEsol": 0.74}, "initial-state_part_in_r²SCAN_eV": 0.45, "final-state_part_in_r²SCAN_eV": 0.38}], "in_r²SCAN": {"bader_charge_without_and_with_the_hole_e": [0.94, -0.23], "correction_for_the_hole's_images_already_included_eV": 2.34}}], "agreement_of_the_functionals": {"shifts_whose_sign_they_agree_on": 3, "shifts_whose_sign_they_disagree_on": 0, "their_mean_span": "0.09 eV, or 3% of the shifts' mean size"}, "clean_face's_top_atoms'_binding_energies_in_r²SCAN_eV": ["Si bonded to H and 3 Si, 0.0 Å deep: 104.12", "Si bonded to 4 Si, 1.2 Å deep: 103.87"], "structure": {"about": "In Å, with z along the outward normal. The atoms with lines are numbered, and the rest of the species and the slab's nearest atoms follow.", "cell_ang": [[10.872, 0.0, 0.0], [0.0, 10.872, 0.0], [0.0, 0.0, 22.0]], "atoms": ["O1 0.00 0.00 0.00", "C2 -0.99 0.98 0.28", "Si3 0.36 -0.36 -1.57", "H -1.96 0.70 -0.14", "H -0.70 1.96 -0.14", "H -1.08 1.07 1.36", "Si 1.25 1.46 -2.80", "Si -1.45 -1.25 -2.80", "Si 2.06 -2.06 -1.58", "H -3.06 3.06 -0.18", "H 2.44 -2.43 -0.18", "Si -3.41 3.42 -1.58", "H -2.76 -2.67 -0.19", "H 2.67 2.76 -0.19", "Si -0.17 -2.54 -4.29", "Si 2.54 0.17 -4.29"]}, "run_times": ["the ground state of a slab in VASP, in PBEsol and then r²SCAN, with its answer to a field (84 atoms): 508 s on 16 vCPUs (AMD EPYC).", "the ground state of a slab in VASP, in PBEsol and then r²SCAN and then HSE06 (84 atoms): 426 s on 16 vCPUs (AMD EPYC).", "a core hole of a slab in VASP, in PBEsol and then r²SCAN, 3 runs (84 atoms): 184 to 304 s each on 16 vCPUs (AMD EPYC, Intel Xeon).", "a core hole of a slab in VASP, in PBEsol and then r²SCAN and then HSE06, 3 runs (84 atoms): 237 to 411 s each on 16 vCPUs (AMD EPYC)."]}